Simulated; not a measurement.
{"formula": "Zn3P2S8", "space_group": "P-4n2", "property": "an insulator's quasiparticle gap, as photoemission measures it", "method": {"name": "G₀W₀, starting from the crystal as relaxed in r²SCAN", "program": "dft", "settings": {"start": "r²SCAN"}, "as_run": ["G₀W₀ from r²SCAN, by the DFT code, on the structure that r²SCAN relaxed in the DFT code, with the screening's full dependence on frequency and without spin–orbit coupling or phonons."], "by_quantity": ["band gap, least direct gap: G₀W₀ from r²SCAN"], "in_general": "One step of many-body perturbation theory corrects a starting functional's band edges for screened exchange and correlation. Excitons, phonons and spin–orbit coupling, which usually lower absorption edges, are left out. Started from r²SCAN it averaged 0.1 eV above 24 simple solids' measured gaps, and started from HSE06 0.3, scattering by 0.2. From r²SCAN, shallow filled d levels left gaps too narrow, by 1.4 eV in CuCl and 0.5 in ZnO, probably partly because our basis is incomplete. The DFT code calculates the quasiparticle levels. Our own scripts extrapolate them in plane waves and k-points, interpolate the corrections onto the crystal's denser bands, and for heavy atoms may estimate spin–orbit coupling from its effect in r²SCAN."}, "notes": ["G₀W₀ from r²SCAN, by the DFT code, on the structure that r²SCAN relaxed in the DFT code, with the screening's full dependence on frequency and without spin–orbit coupling or phonons."], "structure": {"cell": {"a": 7.833, "c": 9.096}, "sites": [["Zn", "2a", 0, 0, 0], ["Zn", "4h", 0, 0.5, 0.0154], ["P", "4f", 0.2423, 0.2577, 0.25], ["S", "8i", 0.0235, 0.7485, 0.8622], ["S", "8i", 0.0312, 0.237, 0.3749]], "relaxed_in": "r²SCAN", "starting_structure": "a measured one from the Crystallography Open Database"}, "values": {"band_gap_by_G₀W₀_from_r²SCAN_in_eV": 4.12, "least_direct_gap_by_G₀W₀_from_r²SCAN_in_eV": 4.12, "excess_of_the_least_direct_gap_over_the_band_gap_by_G₀W₀_from_r²SCAN_in_eV": 0}, "notes_on_the_results": {"notes": ["Band gap by G₀W₀: 4.12 eV, direct, at Γ.", "In r²SCAN, G₀W₀'s two edge states lie 2.72 eV apart. With bare exact exchange in place of r²SCAN's exchange and correlation they would lie 9.9 eV apart, so screening takes back 5.8 eV. The quasiparticles' weights Z are 0.77 at the top and 0.80 at the bottom.", "Convergence: 8 k-points, with the screening and the empty bands cut off at 100 eV, give an unconverged 3.93 eV. Extrapolating the mesh, from 4 and 8 points, changes that by +0.04 eV. Extrapolating the basis, by runs with harder PAW files and cutoffs of up to 260 eV on a coarser mesh, and by a remainder that is fitted to higher cutoffs in small cells, changes it by +0.15 eV. The numerical error is about ±0.06 eV, mostly from the basis.", "Spin–orbit coupling changes r²SCAN's gap by under 0.02 eV."], "on_the_method": {"caveats": ["The numerical error is about ±0.06 eV, mostly from the basis."], "uncertainty_of_the_calculation": {"band gap": "0.06 eV"}}}, "run_times": {"this_calculation": ["G₀W₀@r²SCAN quasiparticle energies with their ground state, 3 runs (26 atoms): from 18 s (1 k-point, 1,361 bands, 100 eV screening cutoff) to 50 s (4 k-points, 1,361 bands, 100 eV screening cutoff) on 4 vCPUs (AMD EPYC), summing to 97 s.", "G₀W₀@r²SCAN quasiparticle energies with their ground state, 2 runs (26 atoms): 25 s (1 k-point, 2,804 bands, 165 eV screening cutoff) and 41 s (8 k-points, 1,361 bands, 100 eV screening cutoff) on 16 vCPUs (AMD EPYC).", "G₀W₀@r²SCAN quasiparticle energies with their ground state (26 atoms, 1 k-point, 5,431 bands, 260 eV screening cutoff): 1.7 min on 60 vCPUs (AMD EPYC).", "r²SCAN single point with band energies (26 atoms, 3×3×3 k-mesh, bands at 1 k-point): 12 s on 4 vCPUs (AMD EPYC).", "r²SCAN+SOC single point with band energies (26 atoms, 3×3×3 k-mesh, with a search for the band edges over many further k-points): 24 s on 16 vCPUs (AMD EPYC).", "Together these used 2.2 vCPU-hours."]}}